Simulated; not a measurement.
{"formula": "FeGa2Cl8", "space_group": "C2/c", "property": "relaxed structure and formation energy", "method": {"name": "r²SCAN+U+rVV10 (U = 2.5 eV on Fe)", "program": "dft", "known_error": "On oxides and halides with a U in our tests, it missed measured formation enthalpies by 0.03 eV per atom and volumes by 2% on average. Its competing phases and elements may have used any of our builds. Put on one zero, their energies agreed within 0.13 meV per atom in nine of ten, but about one magnetic run in fifty ended in another state."}, "notes": ["The hull is built from a list of measured and predicted phases of these elements, in the same method. Most of those were relaxed by a learned potential and then loosely by DFT, which in a few left the potential's cell as it was.", "The energies of the metals with a U, and of O₂, F₂ and Cl₂, each have a shift that is fitted to measured formation enthalpies.", "A label such as Cl1 counts that element's sites, in the structure's order.", "The formation energy is relative to Fe's fitted energy, α-Ga and Cl₂'s fitted energy.", "Our list of phases has no other structure of this formula, so none was compared.", "In our tests on five chlorides and bromides, the gap in r²SCAN with a U was up to 1.5 eV too narrow.", "r²SCAN+U+rVV10 can choose the wrong magnetic order, or give one to a crystal that really has none."], "caution": "Some of these results are doubtful; see the notes after them.", "values": {"formation_energy_eV_per_atom": -1.283, "energy_above_hull_meV_per_atom": 0, "band_gap_eV": 3.25, "gap_is_direct": true, "least_direct_gap_eV": 3.25, "density_g_per_cm3": 2.88, "volume_Å3_per_atom": 25.08, "magnetic_order": "antiferromagnetic", "kind_of_order_is_decided_in_this_method": false, "net_moment_μB_per_formula_unit": 0.0, "dimensions_of_bonding": 1, "is_polar": false, "nearest_neighbours_Å": {"Ga–Cl": 2.13, "Fe–Cl": 2.5}, "neighbours": {"Fe": "6 Cl at 2.50 Å [FeCl₆ octahedron, angles 84 to 96°]", "Ga": "4 Cl (1 at 2.13, 2 at 2.21 and 1 at 2.22 Å) [GaCl₄ tetrahedron, angles 98 to 114°]", "Cl1": "1 Ga at 2.22 Å and 1 Fe at 2.50 Å (Ga–Cl–Fe 88°)", "Cl2": "1 Ga at 2.21 Å and 1 Fe at 2.50 Å (Ga–Cl–Fe 122°)", "Cl3": "1 Ga at 2.21 Å and 1 Fe at 2.50 Å (Ga–Cl–Fe 88°)", "Cl4": "1 Ga at 2.13 Å"}, "shortest_distances_of_other_pairs_Å": {"Fe–Ga": 3.27}, "lowest_mixture_of_other_formulas": [{"formula": "GaCl3", "space_group": "P2_1/c", "share_of_atoms": 0.727, "formation_energy_eV_per_atom": -1.282, "structure_is_by_analogy": true}, {"formula": "FeCl2", "space_group": "C2/m", "share_of_atoms": 0.273, "formation_energy_eV_per_atom": -1.217, "structure_is_from": "the Materials Project"}], "energy_above_that_mixture_meV_per_atom": -19}, "structure": {"cell": {"a": 16.989, "b": 7.458, "c": 11.681, "beta": 131.79}, "sites": [["Fe", "4e", 0, -0.0118, 0.25], ["Ga", "8f", 0.0908, 0.2559, 0.5369], ["Cl", "8f", 0.0715, 0.226, 0.1903], ["Cl", "8f", 0.0899, 0.2529, 0.7252], ["Cl", "8f", 0.1593, 0.0082, 0.5298], ["Cl", "8f", 0.1657, 0.4949, 0.5522]], "relaxed_in": "r²SCAN+U+rVV10 (U = 2.5 eV on Fe)", "before_relaxation": {"source": "a guess, made by putting other elements into another crystal's structure, and relaxing or resizing it with learned potentials", "space_group": "C2/c", "cell": {"a": 17.557, "b": 8.11, "c": 11.909, "beta": 130.44}, "sites": [["Fe", "4e", 0, 0.0037, 0.25], ["Ga", "8f", 0.0828, 0.2417, 0.5325], ["Cl", "8f", 0.0691, 0.2172, 0.1856], ["Cl", "8f", 0.0814, 0.2205, 0.7166], ["Cl", "8f", 0.1496, 0.0213, 0.5142], ["Cl", "8f", 0.1554, 0.4657, 0.5562]]}}, "notes_on_the_results": {"notes": ["DFT reaches this structure both by itself and after a learned potential has taken the relaxation's first steps. No distortion of lower symmetry was looked for, except any that an order of spins or orbitals brings, so the crystal may be unstable against one.", "The lowest orders that were compared lie within 1 meV per magnetic atom of each other, so in this method the crystal would order only below about 10 K, if at all, unless other pairs of spins couple more strongly.", "Through its 6 Cl, Fe shares edges with 2 Ga, and corners with 2 Ga. Through its 4 Cl, Ga shares an edge with 1 Fe, and a corner with 1 Fe.", "The strongest bonds, judged by their lengths, form chains, and the shortest contact between those is Cl–Cl at 3.60 Å.", "The GaCl₃ in the mixture lies 5 meV per atom below a measured form, which is in space group C2/m (COD 8103997).", "The magnetic order is undecided, since the lowest states are too close to rank with confidence.", "The gap depends on the order: in r²SCAN+U+rVV10 and on the same k-points, another state, with a net moment of 4.0 μB per formula unit, has a gap that is 0.10 eV narrower.", "Occupations of the d shells' natural orbitals, out of 1 for each spin, with U = 2.5 eV on Fe: Fe, majority 1.00 × 5 and minority 0.99, 0.12, 0.11, 0.03 × 2.", "The electrons with a U may settle in several states, and this is the lowest that a search found in this cell.", "The band gap is direct, at Γ."]}, "run_times": {"relaxation_and_ground_state": ["The learned potential PET-OMat, first guess at the structure, which DFT may not use (22 atoms): 7 s on 4 vCPUs (AMD EPYC).", "r²SCAN+U+rVV10 single point, 26 runs (spin-polarised): from 5 s (22 atoms, 16 k-points, light settings) to 59 s (44 atoms, 24 k-points, light settings) on 16 vCPUs, summing to 7.5 min.", "r²SCAN+U+rVV10 single point (22 atoms, 18 k-points, light settings): 15 s on 4 vCPUs (Intel Xeon).", "r²SCAN+U+rVV10 search for the lowest filling of the orbitals, 3 runs (22 atoms, spin-polarised, light settings): from 74 s to 12 min (both of those: 9 k-points) on 4 vCPUs (Intel Xeon), summing to 18 min.", "r²SCAN+U+rVV10 relaxation, 6 runs (22 atoms, spin-polarised): from 16 s (18 k-points, 2 steps) to 65 s (75 k-points, 2 steps) on 16 vCPUs, summing to 3.1 min.", "r²SCAN+U+rVV10 single point with band energies, 2 runs (22 atoms, 75 k-points, spin-polarised): 26 s (bands at 46 k-points) and 54 s (bands at 6 k-points) on 16 vCPUs.", "Together these used 4.5 vCPU-hours."]}}